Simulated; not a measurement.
{"subject": "Diffusion of Pt along the coincidence interface of Mo(110) with β-Si3N4(0001)", "series": ["Solutes and the host's own atoms diffusing along the coincidence interface of Mo(110) with β-Si3N4(0001), in which the moving element changes", "Diffusion of Pt along interfaces of Mo (bcc), in which the liner or cap changes"], "method": "Plane-wave PAW r²SCAN in our DFT code, at a cutoff of 570 eV, with no spin–orbit coupling, zero-point energy, tunnelling or entropy. The periodic cell has 202 sites and one defect, 7.7 Å from its images. Its size is fixed, as are the atoms at its second interface, 13.0 Å away through the Mo and 12.1 Å on the other side. The perfect crystal's cell has 128 sites, and meshes that are about as dense. A learned potential proposed the defect's forms and the hops between them, some of several atoms at once, from 4.5 Å into the Mo, where heights are negative, to 1.0 Å beyond the interface. The guest wasn't tried on the sites of the Si3N4 or inside that, where it may lie lower. An optimiser of ours then relaxed on r²SCAN's forces the forms that might be lowest, and the forms and saddles of the lowest routes, aiming at 0.03 eV/Å, on 3 k-points and with a Gaussian smearing of 0.25 eV. Those runs had no spin. It passed by those of the host's hops that the potential, corrected by the case's DFT results, put about 0.3 eV or more under their route's top. For some lesser hop it found only a path that stays under the route's top, and no saddle. Hops in which atoms pass from site to site in a ring round the cell were left out. Each relaxed hop was traced from end to end, in steps that move no atom by more than about 1 Å, so a short one may have no points but its ends and its top. No frequencies were calculated. Each energy is a single point on 24 k-points, with a search for lower electronic states, extrapolated from a smearing of 0.15 eV. There the program solves a few k-points and interpolates to the rest, and the search's trials take a coarser mesh. The other methods are such single points on r²SCAN's deciding structures, on 24 k-points, scaled to their own volume of Mo: PBEsol (480 eV, lengths × 0.9932) and RPBE (480 eV, lengths × 1.008). Lengths, charges and moments are r²SCAN's. A route is a chain of hops that carries Pt on without end, at least partly along the named direction, and its migration barrier is its highest point over that defect's lowest form. A guest and its vacancy or extra atom travel together, within about half the cell's width, so routes on which they part are left out. Each activation energy counts from the lowest state in its own cell, so where the interface binds the mover it can have a higher one than the crystal and still carry more. An activation energy adds the cost of forming that defect from the lowest state of Pt in the same cell, with the host's atoms taken from or given to the perfect crystal.", "known_errors": "In random cases without a gap, a second search, twice as hard and on another potential, changed the easiest direction's value by 0.03 eV on average (2% of the mean value), and by over 0.1 eV in 4 of 32, and the other direction's by 0.02 eV on average (1% of the mean value), and by over 0.1 eV in 3 of 32. In tests, mostly of metals' grain boundaries, a new search in a cell of about twice the area changed the easiest direction's value by 0.15 eV on average (8% of the mean value), and by over 0.1 eV in 7 of 12, and the other direction's by 0.13 eV on average (6% of the mean value), and by over 0.1 eV in 3 of 11. One ordered boundary or interface at 0 K isn't a real one, which is more disordered and has many routes.", "lab_check": "This sort missed its lab check, of activation energies along wires' interfaces. Differences between liners or caps were off by 0.39 eV, or 128% of their measured size. Real liners and caps are often amorphous, and ours are crystals.", "clean_interface": {"method": "r²SCAN", "surface_cells_of_wire_and_partner": [15, 2], "angle_between_their_shortest_lattice_vectors_deg": 19.5, "wire_strain_percent": 0, "partner_principal_strains_percent": [3.6, 1.5], "wire_thickness_A": 13.0, "partner_thickness_A": 12.1, "wire_atoms_in_a_full_layer": 15, "wire_atoms_added_at_the_interface": 0, "wires_outer_layers": [{"atoms": 15, "spacing_from_the_partners_first_layer_A": 1.93}], "pairs_across_the_interface": {"Mo-N": {"shortest_A": 2.11, "within_2.7_A": {"pairs_per_nm2": 15.2, "mean_A": 2.3}}, "Mo-Si": {"shortest_A": 2.39, "within_3.18_A": {"pairs_per_nm2": 18.0, "mean_A": 2.68}}}, "work_of_parting_one_layer_within_the_wire_J_m2": 5.85, "found_by": "learned potentials' searches over translations and the number of the wire's atoms, with the lowest forms relaxed in r²SCAN. The orientation and termination were chosen, and the interface was kept sharp."}, "in_the_perfect_crystal": [{"defect": "Pt on a site", "searched": {"PET-MAD": {"starts": 5, "forms": 1}, "r²SCAN": {"forms": 1}}, "forms": [{"form": "A", "Pt": {"neighbours_A": {"Mo": [2.78, 2.78, 2.78, 2.78, 2.78, 2.78, 2.79, 2.79, 3.1, 3.1, 3.1, 3.1, 3.1, 3.1]}, "next_atom_beyond_those_A": 4.46, "Voronoi_volume_A3": 16.1, "from_the_nearest_Mo_site_A": 0.0, "Bader_charge_e": -1.36}, "over_the_lowest_form_eV": {"r²SCAN": 0.0}}], "lowest_form_over_the_lowest_state_of_Pt_here_eV": {"r²SCAN": 0.0, "PBEsol": 0.0, "RPBE": 0.0}}, {"defect": "Pt in place of Mo, with one Mo vacancy", "searched": {"PET-MAD": {"starts": 25, "forms": 5, "paths": 10}, "r²SCAN": {"forms": 3, "paths": 3}}, "forms": [{"form": "A", "Pt": {"neighbours_A": {"Mo": [2.73, 2.73, 2.73, 2.8, 2.8, 2.8, 2.85, 3.01, 3.01, 3.01, 3.19, 3.19, 3.19]}, "next_atom_beyond_those_A": 4.34, "Voronoi_volume_A3": 17.5, "from_the_nearest_Mo_site_A": 0.13, "Bader_charge_e": -1.3}, "emptiest_Mo_site_before_it_was_emptied": {"neighbours_A": {"Mo": [2.73, 2.73, 2.73, 2.73, 2.73, 2.73, 2.73, 2.73, 3.15, 3.15, 3.15, 3.15, 3.15, 3.15]}, "next_atom_beyond_those_A": 4.46, "Voronoi_volume_A3": 15.6}, "nearest_atom_to_that_site_now_A": 2.6, "Pt_to_that_A": 2.6, "over_the_lowest_form_eV": {"r²SCAN": 0.0}}, {"form": "B", "Pt": {"neighbours_A": {"Mo": [2.75, 2.75, 2.75, 2.75, 2.8, 2.8, 2.8, 2.8, 3.09, 3.09, 3.1, 3.1, 3.16]}, "next_atom_beyond_those_A": 4.4, "Voronoi_volume_A3": 16.4, "from_the_nearest_Mo_site_A": 0.04, "Bader_charge_e": -1.41}, "emptiest_Mo_site_before_it_was_emptied": {"neighbours_A": {"Mo": [2.73, 2.73, 2.73, 2.73, 2.73, 2.73, 2.73, 2.73, 3.15, 3.15, 3.15, 3.15, 3.15, 3.15]}, "next_atom_beyond_those_A": 4.46, "Voronoi_volume_A3": 15.6}, "nearest_atom_to_that_site_now_A": 2.71, "Pt_to_that_A": 3.11, "over_the_lowest_form_eV": {"r²SCAN": 0.5}}], "lowest_form_over_the_lowest_state_of_Pt_here_eV": {"r²SCAN": 2.43, "PBEsol": 2.38, "RPBE": 2.18}, "main_hops": [{"hop": 1, "between_forms": ["A", "A"], "atoms_that_move_A": [["Pt", 2.48]], "Pt_at_the_top": {"neighbours_A": {"Mo": [2.68, 2.68, 2.68, 2.68, 2.68, 2.68]}, "next_atom_beyond_those_A": 3.35, "Voronoi_volume_A3": 19.3, "Bader_charge_e": -1.11}, "top_over_its_two_ends_eV": {"r²SCAN": [0.9, 0.9]}, "top_over_the_lowest_form_eV": {"r²SCAN": 0.9}}, {"hop": 2, "between_forms": ["A", "B"], "atoms_that_move_A": [["Mo", 2.66]], "Mo_at_the_top": {"neighbours_A": {"Mo": [2.64, 2.64, 2.66, 2.66, 2.72], "Pt": [2.67]}, "next_atom_beyond_those_A": 3.26, "Voronoi_volume_A3": 19.2, "Bader_charge_e": 0.26}, "top_over_its_two_ends_eV": {"r²SCAN": [1.42, 0.91]}, "top_over_the_lowest_form_eV": {"r²SCAN": 1.42}}], "lowest_route_in_any_direction": {"hops_in_a_repeat": 5, "repeat_A": 2.74, "highest_hop": 2, "migration_barrier_eV": {"r²SCAN": 1.42, "PBEsol": 1.29, "RPBE": 1.25}}}, {"defect": "Pt as an interstitial, or on a site beside an interstitial Mo atom", "not_calculated": "The learned potential put this defect's forms, and any routes that it found, over 1 eV above another's."}], "at_the_interface": [{"defect": "Pt on a site", "searched": {"PET-MAD": {"starts": 46, "forms": 30}, "r²SCAN": {"forms": 1}}, "forms": [{"form": "A", "Pt": {"height_A": -1.12, "neighbours_A": {"Si": [2.33], "Mo": [2.61, 2.72, 2.73, 2.79, 2.82, 2.87, 2.94, 3.02, 3.06, 3.08]}, "next_atom_beyond_those_A": 3.19, "Voronoi_volume_A3": 15.8, "from_the_nearest_Mo_site_A": 0.16, "Bader_charge_e": -1.69}, "over_the_lowest_form_eV": {"r²SCAN": 0.0}}], "lowest_form_over_the_lowest_state_of_Pt_here_eV": {"r²SCAN": 0.0, "PBEsol": 0.0, "RPBE": 0.0}}, {"defect": "Pt in place of Mo, with one Mo vacancy", "searched": {"PET-MAD": {"starts": 330, "forms": 332, "paths": 461}, "r²SCAN": {"forms": 56, "paths": 22, "further_tops_looked_at": 14}}, "forms": [{"form": "A", "Pt": {"height_A": -1.13, "neighbours_A": {"Si": [2.34], "Mo": [2.61, 2.71, 2.74, 2.77, 2.79, 2.81, 2.93, 3.02, 3.08]}, "next_atom_beyond_those_A": 3.18, "Voronoi_volume_A3": 16.0, "from_the_nearest_Mo_site_A": 0.15, "Bader_charge_e": -1.65}, "emptiest_Mo_site_before_it_was_emptied": {"height_A": -0.87, "neighbours_A": {"N": [2.23, 2.56], "Si": [2.61, 2.66], "Mo": [2.72, 2.78, 2.8, 2.81, 2.84, 2.94]}, "next_atom_beyond_those_A": 3.13, "Voronoi_volume_A3": 14.8}, "nearest_atom_to_that_site_now_A": 2.1, "Pt_to_that_A": 3.07, "over_the_lowest_form_eV": {"r²SCAN": 0.0}}, {"form": "B", "Pt": {"height_A": -0.91, "neighbours_A": {"N": [2.46, 3.15], "Si": [2.58], "Mo": [2.72, 2.73, 2.74, 2.74, 2.79, 2.81, 3.07]}, "next_atom_beyond_those_A": 3.16, "Voronoi_volume_A3": 16.1, "from_the_nearest_Mo_site_A": 0.18, "Bader_charge_e": -1.05}, "emptiest_Mo_site_before_it_was_emptied": {"height_A": -1.04, "neighbours_A": {"N": [2.32], "Si": [2.51], "Mo": [2.59, 2.65, 2.66, 2.69, 2.7, 2.8]}, "next_atom_beyond_those_A": 3.11, "Voronoi_volume_A3": 15.3}, "nearest_atom_to_that_site_now_A": 2.1, "Pt_to_that_A": 2.77, "over_the_lowest_form_eV": {"r²SCAN": 1.34}}, {"form": "C", "Pt": {"height_A": -1.27, "neighbours_A": {"Si": [2.35], "Mo": [2.56, 2.58, 2.64, 2.67, 2.75, 2.78, 2.86], "N": [2.83]}, "next_atom_beyond_those_A": 3.12, "Voronoi_volume_A3": 15.5, "from_the_nearest_Mo_site_A": 0.48, "Bader_charge_e": -1.54}, "emptiest_Mo_site_before_it_was_emptied": {"height_A": -1.13, "neighbours_A": {"N": [2.26], "Mo": [2.58, 2.64, 2.7, 2.71, 2.83, 2.86, 3.01], "Si": [2.76, 2.77, 2.87]}, "next_atom_beyond_those_A": 3.08, "Voronoi_volume_A3": 14.6}, "nearest_atom_to_that_site_now_A": 2.15, "Pt_to_that_A": 2.94, "over_the_lowest_form_eV": {"r²SCAN": 1.47}}, {"form": "D", "Pt": {"height_A": -1.28, "neighbours_A": {"Si": [2.32], "Mo": [2.57, 2.65, 2.65, 2.66, 2.71, 2.8, 2.86, 3.08], "N": [2.83]}, "next_atom_beyond_those_A": 3.41, "Voronoi_volume_A3": 15.7, "from_the_nearest_Mo_site_A": 0.53, "Bader_charge_e": -1.62}, "emptiest_Mo_site_before_it_was_emptied": {"height_A": -0.91, "neighbours_A": {"N": [2.32], "Mo": [2.66, 2.7, 2.71, 2.71, 2.72, 2.83, 3.06], "Si": [2.79]}, "next_atom_beyond_those_A": 3.14, "Voronoi_volume_A3": 15.6}, "nearest_atom_to_that_site_now_A": 2.48, "Pt_to_that_A": 2.85, "over_the_lowest_form_eV": {"r²SCAN": 2.07}}, {"form": "E", "Pt": {"height_A": -1.05, "neighbours_A": {"N": [2.29], "Si": [2.38]}, "next_atom_beyond_those_A": 2.67, "Voronoi_volume_A3": 16.7, "from_the_nearest_Mo_site_A": 0.16, "Bader_charge_e": -1.03}, "emptiest_Mo_site_before_it_was_emptied": {"height_A": -0.91, "neighbours_A": {"N": [2.32], "Mo": [2.66, 2.7, 2.71, 2.71, 2.72, 2.83, 3.06], "Si": [2.79]}, "next_atom_beyond_those_A": 3.14, "Voronoi_volume_A3": 15.6}, "nearest_atom_to_that_site_now_A": 2.45, "Pt_to_that_A": 2.52, "over_the_lowest_form_eV": {"r²SCAN": 2.43}}], "lowest_form_over_the_lowest_state_of_Pt_here_eV": {"r²SCAN": 1.09, "PBEsol": 1.18, "RPBE": 0.93}, "main_hops": [{"hop": 1, "between_forms": ["E", "B"], "atoms_that_move_A": [["Pt", 2.62]], "Pt_at_the_top": {"height_A": -1.03, "neighbours_A": {"N": [2.12]}, "next_atom_beyond_those_A": 2.57, "Voronoi_volume_A3": 18.3, "Bader_charge_e": -0.7}, "top_over_its_two_ends_eV": {"r²SCAN": [0.74, 1.84]}, "top_over_the_lowest_form_eV": {"r²SCAN": 3.18}}, {"hop": 2, "between_forms": ["D", "C"], "atoms_that_move_A": [["Mo", 2.67]], "Mo_at_the_top": {"height_A": -1.26, "neighbours_A": {"N": [2.3], "Mo": [2.52, 2.55, 2.67], "Si": [2.6, 2.89], "Pt": [2.66]}, "next_atom_beyond_those_A": 3.11, "Voronoi_volume_A3": 17.4, "Bader_charge_e": 0.46}, "top_over_its_two_ends_eV": {"r²SCAN": [1.29, 1.89]}, "top_over_the_lowest_form_eV": {"r²SCAN": 3.36}}], "lowest_route_along_[-111]": {"hops_in_a_repeat": 34, "repeat_A": {"[-111]": 13.64, "[1-12]": 7.72}, "highest_hop": 2, "migration_barrier_eV": {"r²SCAN": 3.36, "PBEsol": 3.31, "RPBE": 3.09}}, "lowest_route_along_[1-12]": {"hops_in_a_repeat": 34, "repeat_A": {"[-111]": 13.64, "[1-12]": 7.72}, "highest_hop": 2, "migration_barrier_eV": {"r²SCAN": 3.36, "PBEsol": 3.31, "RPBE": 3.09}}}, {"defect": "Pt as an interstitial, or on a site beside an interstitial Mo atom", "searched": {"PET-MAD": {"starts": 311, "forms": 117, "paths": 1008}, "r²SCAN": {"forms": 19, "paths": 10, "further_tops_looked_at": 35}}, "forms": [{"form": "A", "Pt": {"height_A": -1.08, "neighbours_A": {"Si": [2.3], "Mo": [2.66, 2.71, 2.77, 2.81, 2.84, 2.85, 2.86, 2.9, 3.0], "N": [2.93]}, "next_atom_beyond_those_A": 3.11, "Voronoi_volume_A3": 15.6, "from_the_nearest_Mo_site_A": 0.28, "Bader_charge_e": -1.66}, "Mo_atom_farthest_off_a_site": {"height_A": 0.84, "neighbours_A": {"N": [2.23, 2.23, 2.31], "Mo": [2.45, 2.49], "Si": [2.7, 2.75]}, "next_atom_beyond_those_A": 2.84, "Voronoi_volume_A3": 14.1, "from_the_nearest_Mo_site_A": 2.31}, "Pt_to_that_A": 2.84, "host_atoms_well_off_their_sites": 1, "over_the_lowest_form_eV": {"r²SCAN": 0.0}}, {"form": "B", "Pt": {"height_A": 0.75, "neighbours_A": {"Mo": [2.52, 2.55, 2.72, 2.93], "N": [2.56, 2.58, 2.69, 2.9, 3.07, 3.08], "Si": [2.66, 2.86, 2.89, 3.04]}, "next_atom_beyond_those_A": 3.25, "Voronoi_volume_A3": 15.7, "from_the_nearest_Mo_site_A": 2.32, "Bader_charge_e": -0.54}, "over_the_lowest_form_eV": {"r²SCAN": 1.57}}, {"form": "C", "Pt": {"height_A": 0.33, "neighbours_A": {"N": [2.14, 2.21], "Si": [2.39], "Mo": [2.39, 2.51, 2.52]}, "next_atom_beyond_those_A": 2.81, "Voronoi_volume_A3": 13.7, "from_the_nearest_Mo_site_A": 1.86, "Bader_charge_e": -0.6}, "over_the_lowest_form_eV": {"r²SCAN": 3.3}}], "lowest_form_over_the_lowest_state_of_Pt_here_eV": {"r²SCAN": 1.35, "PBEsol": 1.37, "RPBE": 1.43}, "main_hops": [{"hop": 1, "between_forms": ["one that isn't listed", "one that isn't listed"], "atoms_that_move_A": [["Pt", 2.6]], "Pt_at_the_top": {"height_A": 0.29, "neighbours_A": {"N": [2.09, 2.45], "Mo": [2.35, 2.48, 2.56], "Si": [2.38, 2.66]}, "next_atom_beyond_those_A": 2.84, "Voronoi_volume_A3": 13.8, "Bader_charge_e": -0.63}, "top_over_the_lowest_form_eV": {"r²SCAN": 4.31}}, {"hop": 2, "between_forms": ["B", "C"], "atoms_that_move_A": [["Pt", 3.27]], "Pt_at_the_top": {"height_A": 0.35, "neighbours_A": {"N": [2.0], "Si": [2.28, 2.41], "Mo": [2.36, 2.62, 2.62]}, "next_atom_beyond_those_A": 2.69, "Voronoi_volume_A3": 14.4, "Bader_charge_e": -0.99}, "top": "A saddle that converged only to 0.20 eV/Å.", "top_over_its_two_ends_eV": {"r²SCAN": [2.83, 1.09]}, "top_over_the_lowest_form_eV": {"r²SCAN": 4.39}}], "lowest_route_along_[-111]": {"hops_in_a_repeat": 9, "repeat_A": {"[-111]": 13.64, "[1-12]": 7.72}, "highest_hop": 2, "migration_barrier_eV": {"r²SCAN": 4.39, "PBEsol": 4.26, "RPBE": 3.88}}, "lowest_route_along_[1-12]": {"hops_in_a_repeat": 9, "repeat_A": {"[-111]": 13.64, "[1-12]": 7.72}, "highest_hop": 2, "migration_barrier_eV": {"r²SCAN": 4.39, "PBEsol": 4.26, "RPBE": 3.88}}}], "result": {"in the perfect crystal": {"carried_in_r²SCAN_by": "Pt in place of Mo, with one Mo vacancy", "activation_energy_eV": {"r²SCAN": 3.85, "PBEsol": 3.67, "RPBE": 3.43}}, "along [-111]": {"carried_in_r²SCAN_by": "Pt in place of Mo, with one Mo vacancy", "activation_energy_eV": {"r²SCAN": 4.45, "PBEsol": 4.49, "RPBE": 4.02}}, "along [1-12]": {"carried_in_r²SCAN_by": "Pt in place of Mo, with one Mo vacancy", "activation_energy_eV": {"r²SCAN": 4.45, "PBEsol": 4.49, "RPBE": 4.02}}, "segregation_energy_eV_negative_if_bound": {"r²SCAN": -1.98, "PBEsol": -1.82, "RPBE": -1.78}, "easiest_top_over_the_lowest_state_in_the_perfect_crystal_eV": {"r²SCAN": 2.47, "PBEsol": 2.67, "RPBE": 2.24}, "easiest_direction_less_the_perfect_crystal_eV": {"r²SCAN": 0.6, "PBEsol": 0.82, "RPBE": 0.59}, "agreement": "The methods agree on the sign. In r²SCAN, PBEsol and RPBE the activation energy is higher along the interface. They span 0.23 eV, or 28% of the largest.", "with_the_segregation_energy_counted": {"about": "That difference plus the segregation energy is the change in the activation energy of the flux of Pt, while it's dilute and in equilibrium with the perfect crystal. A strongly bound one soon fills its sites, and then gains less.", "easiest_direction_less_the_perfect_crystal_eV": {"r²SCAN": -1.38, "PBEsol": -1.0, "RPBE": -1.19}, "agreement": "The methods agree on the sign. In r²SCAN, PBEsol and RPBE that flux has a lower activation energy along the interface. They span 0.38 eV, or 28% of the largest."}, "second_code": "On the same structures and the relaxations' k-points, r²SCAN gives the easiest route a migration barrier of 3.39 eV in our DFT code and 3.39 eV in VASP, 0% apart.", "log10_rates": {"about": "The common logarithm of (kT/h) exp(−E/kT), per second, with that activation energy as E. The prefactor is assumed, and entropies and correlation are left out, so it may be off by a few powers of ten.", "at_100_C": {"easiest direction": {"r²SCAN": -47.2, "PBEsol": -47.8, "RPBE": -41.4, "spread": 6.4}, "perfect crystal": {"r²SCAN": -39.1, "PBEsol": -36.7, "RPBE": -33.4, "spread": 5.7}}, "at_400_C": {"easiest direction": {"r²SCAN": -20.2, "PBEsol": -20.5, "RPBE": -17.0, "spread": 3.5}, "perfect crystal": {"r²SCAN": -15.7, "PBEsol": -14.3, "RPBE": -12.5, "spread": 3.2}}}}, "structures": {"of": "Pt in place of Mo, with one Mo vacancy, at the interface, relaxed in r²SCAN", "cell_A": [[0.0, 7.7175, 0.0], [-13.6428, 0.0, 0.0], [-1.589, -1.1952, 25.0863]], "interface_at_z_A": 12.54, "symbols": "Si Si Si N N N N Si Si Si N N N N Si Si Si N N N N Si Si Si N N N N Mo Mo Mo Mo Mo Mo Mo Mo Mo Mo Mo Mo Mo Mo Mo Si Si Si N N N N Si Si Si N N N N Si Si Si N N N N Si Si Si N N N N Si Si Si N N N N Si Si Si N N N N Si Si Si N N N N Si Si Si N N N N Si Si Si N N N N Si Si Si N N N N Si Si Si N N N N Si Si Si N N N N Mo Mo Mo Mo Mo Mo Mo Mo Mo Mo Mo Mo Mo Mo Mo Mo Mo Mo Mo Mo Mo Mo Mo Mo Mo Mo Mo Mo Mo Mo Mo Mo Mo Mo Mo Mo Mo Mo Mo Mo Mo Mo Mo Mo Mo Mo Mo Mo Mo Mo Mo Mo Mo Mo Mo Mo Mo Mo Mo Mo Mo Mo Mo Mo Mo Mo Mo Mo Mo Mo Mo Mo Mo Pt", "lowest_form_A": [[9.63, -4.1, 22.18], [-1.19, -5.26, 22.12], [12.06, -2.25, 22.22], [11.38, -3.87, 22.22], [2.11, -6.22, 22.03], [4.59, -2.75, 22.1], [0.18, -2.31, 22.12], [2.8, -7.81, 22.19], [5.65, -1.38, 22.23], [5.24, -6.07, 22.21], [4.56, -7.69, 22.33], [8.88, -2.52, 22.06], [11.42, -6.69, 22.07], [7.01, -6.26, 22.09], [4.11, -3.5, 23.59], [1.15, -2.23, 23.54], [1.59, -5.35, 23.43], [2.31, -3.69, 23.6], [11.53, -1.48, 23.74], [9.19, -5.05, 23.57], [-0.11, -5.2, 23.43], [10.86, -7.47, 23.51], [8.02, -6.38, 23.5], [8.47, -1.66, 23.51], [9.13, -7.75, 23.43], [4.64, -5.18, 23.58], [2.15, -8.51, 23.64], [6.74, -1.38, 23.62], [0.75, -1.39, 0.42], [13.55, -6.65, 0.54], [12.49, -4.07, 0.39], [3.42, -1.67, 0.67], [2.6, -6.6, 0.42], [1.51, -4.14, 0.4], [6.21, -1.46, 0.73], [5.22, -6.84, 0.3], [4.5, -4.03, 0.4], [8.9, -1.39, 0.49], [7.96, -6.63, 0.38], [7.21, -4.07, 0.36], [11.67, -1.36, 0.4], [10.69, -6.55, 0.6], [9.84, -3.82, 0.47], [9.58, -4.12, 13.41], [-0.65, -4.44, 13.58], [11.94, -2.09, 13.44], [11.34, -3.81, 13.37], [2.08, -6.3, 13.34], [4.47, -2.74, 13.51], [-0.06, -2.76, 13.76], [2.72, -8.02, 13.56], [5.58, -1.38, 13.59], [5.09, -6.12, 13.59], [4.45, -7.75, 13.66], [8.88, -2.53, 13.49], [11.27, -6.98, 13.14], [6.82, -6.37, 13.45], [4.0, -3.64, 14.9], [1.16, -2.49, 14.99], [1.59, -5.5, 14.85], [2.25, -3.86, 14.84], [11.5, -1.37, 14.96], [9.07, -4.94, 14.88], [-0.15, -5.29, 14.98], [10.8, -7.5, 14.77], [7.95, -6.3, 14.8], [8.35, -1.62, 14.86], [9.02, -7.71, 14.71], [4.7, -5.23, 15.02], [2.16, -1.06, 15.01], [6.6, -1.44, 14.99], [9.59, -4.06, 16.31], [12.4, -5.3, 16.33], [12.06, -2.25, 16.37], [11.36, -3.87, 16.29], [2.05, -6.32, 16.33], [4.5, -2.81, 16.37], [0.18, -2.41, 16.43], [2.77, -7.92, 16.42], [5.58, -1.42, 16.41], [5.25, -6.1, 16.41], [4.53, -7.72, 16.4], [8.84, -2.46, 16.33], [11.32, -6.68, 16.26], [7.02, -6.26, 16.32], [4.0, -3.65, 17.82], [1.19, -2.42, 17.85], [1.52, -5.45, 17.76], [2.24, -3.84, 17.79], [11.57, -1.4, 17.81], [9.09, -4.89, 17.78], [-0.25, -5.32, 17.78], [10.82, -7.52, 17.73], [8.02, -6.29, 17.76], [8.35, -1.61, 17.77], [9.06, -7.72, 17.73], [4.77, -5.24, 17.85], [2.26, -1.01, 17.86], [6.58, -1.44, 17.84], [9.6, -4.06, 19.24], [12.41, -5.28, 19.22], [12.07, -2.24, 19.27], [11.36, -3.86, 19.24], [2.04, -6.28, 19.21], [4.53, -2.81, 19.25], [0.2, -2.37, 19.28], [2.79, -7.87, 19.29], [5.6, -1.4, 19.29], [5.28, -6.08, 19.29], [4.55, -7.69, 19.32], [8.84, -2.46, 19.22], [11.35, -6.7, 19.19], [7.04, -6.26, 19.22], [4.03, -3.63, 20.7], [1.21, -2.37, 20.7], [1.54, -5.4, 20.62], [2.26, -3.79, 20.71], [11.56, -1.42, 20.73], [9.12, -4.91, 20.68], [-0.23, -5.27, 20.64], [10.84, -7.53, 20.64], [8.03, -6.29, 20.66], [8.36, -1.62, 20.66], [9.08, -7.72, 20.67], [4.78, -5.23, 20.73], [2.28, -8.68, 20.74], [6.6, -1.41, 20.73], [13.48, -2.74, 2.61], [12.57, -0.18, 2.68], [11.67, -5.27, 2.66], [2.57, -2.8, 2.69], [1.67, -0.2, 2.65], [0.74, -5.32, 2.7], [5.34, -2.79, 2.75], [4.4, -0.17, 2.69], [3.5, -5.36, 2.58], [8.05, -2.75, 2.73], [7.15, -7.82, 2.73], [6.24, -5.31, 2.61], [10.76, -2.7, 2.68], [9.84, -0.16, 2.68], [8.94, -5.28, 2.68], [12.58, -4.01, 4.92], [11.68, -1.44, 4.92], [10.77, -6.59, 4.92], [1.66, -4.04, 4.9], [0.75, -1.46, 4.9], [-0.15, -6.6, 4.89], [4.4, -4.05, 4.9], [3.48, -1.46, 4.91], [2.58, -6.61, 4.9], [7.15, -4.04, 4.93], [6.22, -1.45, 4.92], [5.3, -6.6, 4.89], [9.87, -4.02, 4.93], [8.95, -1.45, 4.93], [8.05, -6.59, 4.9], [11.69, -5.31, 7.14], [10.78, -2.72, 7.16], [9.87, -7.87, 7.16], [0.75, -5.31, 7.13], [-0.15, -2.74, 7.16], [12.57, -7.87, 7.18], [3.5, -5.31, 7.12], [2.58, -2.74, 7.13], [1.66, -7.89, 7.13], [6.24, -5.3, 7.14], [5.32, -2.74, 7.14], [4.41, -7.88, 7.12], [8.99, -5.28, 7.16], [8.05, -2.72, 7.15], [7.14, -7.87, 7.14], [10.74, -6.58, 9.46], [9.94, -3.94, 9.33], [8.96, -1.46, 9.44], [-0.16, -6.56, 9.38], [12.58, -4.0, 9.38], [11.66, -1.42, 9.49], [2.58, -6.57, 9.32], [1.7, -4.04, 9.38], [0.76, -1.45, 9.35], [5.33, -6.57, 9.35], [4.42, -4.01, 9.34], [3.49, -1.48, 9.36], [8.02, -6.66, 9.35], [7.18, -4.01, 9.36], [6.24, -1.44, 9.36], [9.87, -7.8, 11.68], [7.97, -2.55, 11.65], [12.56, -7.94, 11.65], [11.67, -5.45, 11.7], [1.63, -7.84, 11.45], [0.75, -5.38, 11.58], [0.08, -2.73, 11.54], [4.48, -7.87, 11.4], [3.46, -5.35, 11.59], [2.63, -2.69, 11.61], [7.23, -7.71, 11.66], [6.2, -5.28, 11.52], [5.38, -2.84, 11.57], [8.93, -5.16, 11.41]], "top_of_the_easiest_route_A": [[9.63, -4.1, 22.18], [-1.19, -5.26, 22.12], [12.06, -2.25, 22.22], [11.38, -3.87, 22.22], [2.11, -6.22, 22.03], [4.59, -2.75, 22.1], [0.18, -2.31, 22.12], [2.8, -7.81, 22.19], [5.65, -1.38, 22.23], [5.24, -6.07, 22.21], [4.56, -7.69, 22.33], [8.88, -2.52, 22.06], [11.42, -6.69, 22.07], [7.01, -6.26, 22.09], [4.11, -3.5, 23.59], [1.15, -2.23, 23.54], [1.59, -5.35, 23.43], [2.31, -3.69, 23.6], [11.53, -1.48, 23.74], [9.19, -5.05, 23.57], [-0.11, -5.2, 23.43], [10.86, -7.47, 23.51], [8.02, -6.38, 23.5], [8.47, -1.66, 23.51], [9.13, -7.75, 23.43], [4.64, -5.18, 23.58], [2.15, -8.51, 23.64], [6.74, -1.38, 23.62], [0.75, -1.39, 0.42], [13.55, -6.65, 0.54], [12.49, -4.07, 0.39], [3.42, -1.67, 0.67], [2.6, -6.6, 0.42], [1.51, -4.14, 0.4], [6.21, -1.46, 0.73], [5.22, -6.84, 0.3], [4.5, -4.03, 0.4], [8.9, -1.39, 0.49], [7.96, -6.63, 0.38], [7.21, -4.07, 0.36], [11.67, -1.36, 0.4], [10.69, -6.55, 0.6], [9.84, -3.82, 0.47], [9.61, -4.22, 13.58], [-0.57, -4.45, 13.56], [12.12, -2.03, 13.51], [11.37, -3.83, 13.46], [2.21, -6.38, 13.32], [4.64, -2.73, 13.55], [0.06, -2.78, 13.75], [3.0, -8.05, 13.46], [5.84, -1.45, 13.55], [5.55, -6.05, 13.48], [4.79, -7.71, 13.47], [8.94, -2.6, 13.45], [11.28, -7.01, 13.16], [7.27, -6.15, 13.57], [4.13, -3.68, 14.88], [1.31, -2.5, 14.94], [1.7, -5.54, 14.81], [2.38, -3.9, 14.79], [11.66, -1.36, 15.01], [9.27, -4.99, 15.09], [-0.05, -5.31, 14.96], [10.93, -7.51, 14.82], [8.17, -6.33, 14.97], [8.5, -1.68, 14.87], [9.18, -7.77, 14.74], [4.9, -5.26, 14.91], [2.37, -1.08, 14.94], [6.76, -1.46, 15.0], [9.75, -4.06, 16.44], [12.52, -5.3, 16.33], [12.21, -2.25, 16.4], [11.51, -3.86, 16.34], [2.14, -6.34, 16.31], [4.62, -2.84, 16.36], [0.33, -2.4, 16.4], [2.88, -7.93, 16.37], [5.69, -1.44, 16.39], [5.36, -6.12, 16.36], [4.64, -7.74, 16.34], [8.97, -2.47, 16.37], [11.44, -6.68, 16.29], [7.13, -6.3, 16.39], [4.1, -3.67, 17.8], [1.3, -2.42, 17.84], [1.61, -5.47, 17.75], [2.33, -3.85, 17.77], [11.68, -1.4, 17.82], [9.18, -4.89, 17.86], [-0.16, -5.33, 17.79], [10.92, -7.53, 17.75], [8.11, -6.29, 17.82], [8.43, -1.61, 17.79], [9.15, -7.72, 17.75], [4.85, -5.27, 17.8], [2.36, -1.02, 17.84], [6.66, -1.45, 17.84], [9.67, -4.05, 19.29], [12.47, -5.28, 19.22], [12.14, -2.25, 19.28], [11.43, -3.86, 19.26], [2.1, -6.28, 19.21], [4.59, -2.82, 19.24], [0.27, -2.38, 19.26], [2.85, -7.88, 19.28], [5.65, -1.41, 19.28], [5.32, -6.09, 19.27], [4.61, -7.7, 19.3], [8.9, -2.46, 19.24], [11.41, -6.7, 19.2], [7.09, -6.26, 19.24], [4.06, -3.64, 20.69], [1.24, -2.37, 20.71], [1.57, -5.4, 20.62], [2.29, -3.79, 20.71], [11.6, -1.41, 20.72], [9.14, -4.91, 20.71], [-0.2, -5.27, 20.65], [10.87, -7.53, 20.64], [8.06, -6.29, 20.68], [8.38, -1.61, 20.67], [9.11, -7.72, 20.68], [4.8, -5.24, 20.71], [2.31, -8.68, 20.74], [6.62, -1.41, 20.74], [13.43, -2.74, 2.6], [12.53, -0.18, 2.68], [11.63, -5.28, 2.66], [2.52, -2.81, 2.68], [1.62, -0.21, 2.64], [0.7, -5.33, 2.7], [5.3, -2.8, 2.74], [4.36, -0.17, 2.68], [3.45, -5.36, 2.58], [8.02, -2.76, 2.72], [7.11, -7.83, 2.72], [6.2, -5.32, 2.6], [10.72, -2.71, 2.69], [9.8, -0.16, 2.68], [8.91, -5.28, 2.68], [12.5, -4.02, 4.92], [11.6, -1.45, 4.92], [10.69, -6.6, 4.93], [1.57, -4.05, 4.88], [0.67, -1.47, 4.89], [-0.24, -6.6, 4.9], [4.32, -4.06, 4.88], [3.4, -1.48, 4.88], [2.49, -6.62, 4.88], [7.08, -4.05, 4.91], [6.16, -1.47, 4.9], [5.23, -6.61, 4.87], [9.8, -4.03, 4.92], [8.88, -1.47, 4.92], [7.98, -6.6, 4.89], [11.55, -5.32, 7.17], [10.64, -2.75, 7.18], [9.75, -7.88, 7.19], [0.64, -5.33, 7.13], [-0.28, -2.75, 7.16], [12.45, -7.89, 7.16], [3.36, -5.32, 7.07], [2.46, -2.75, 7.12], [1.54, -7.9, 7.12], [6.14, -5.32, 7.08], [5.2, -2.78, 7.07], [4.28, -7.92, 7.05], [8.84, -5.34, 7.17], [7.97, -2.76, 7.13], [7.05, -7.9, 7.11], [10.56, -6.59, 9.48], [9.72, -4.05, 9.47], [8.78, -1.43, 9.46], [-0.34, -6.59, 9.38], [12.43, -4.02, 9.39], [11.49, -1.47, 9.47], [2.45, -6.62, 9.35], [1.55, -4.06, 9.33], [0.65, -1.45, 9.33], [5.13, -6.64, 9.12], [4.27, -4.03, 9.26], [3.38, -1.48, 9.38], [7.82, -6.64, 9.43], [7.07, -4.03, 9.35], [6.08, -1.54, 9.22], [9.61, -7.63, 11.97], [8.41, -5.55, 11.83], [7.75, -2.5, 11.56], [12.44, -7.94, 11.62], [11.44, -5.43, 11.74], [10.51, -2.77, 11.6], [1.46, -7.84, 11.53], [0.59, -5.38, 11.53], [-0.09, -2.69, 11.45], [5.48, -7.94, 11.29], [3.14, -5.36, 11.53], [2.51, -2.75, 11.51], [5.1, -2.85, 11.57], [5.79, -5.3, 11.28]]}, "run_times": ["search for forms and paths on the learned potential PET-MAD, 29 runs (127 to 203 atoms): 2 to 3,719 s each on 8 vCPUs (AMD EPYC, Intel Xeon).", "search for forms and paths on the learned potential PET-MAD, 2 runs (201 to 203 atoms): 5,283 to 16,726 s each on 16 vCPUs (AMD EPYC).", "force constants on the learned potential PET-MAD, from which DFT's optimiser starts, 26 runs (201 to 203 atoms): 54 to 684 s each on 8 vCPUs (AMD EPYC, Intel Xeon).", "r²SCAN relaxations of forms, paths and saddles in our DFT code, 32 runs (201 to 203 atoms): 20 to 412 s each on one H100.", "r²SCAN single point, with a search for lower electronic states, in our DFT code, 19 runs (127 to 203 atoms): 40 to 78 s each on one H100.", "PBEsol stresses of the perfect crystal, for its lattice, in our DFT code (1 atoms): 5 s on 16 vCPUs (AMD EPYC).", "PBEsol single point, with a search for lower electronic states, in our DFT code, 8 runs (127 to 203 atoms): 26 to 36 s each on one H100.", "RPBE stresses of the perfect crystal, for its lattice, in our DFT code (1 atoms): 4 s on 16 vCPUs (AMD EPYC).", "RPBE single point, with a search for lower electronic states, in our DFT code, 8 runs (127 to 203 atoms): 19 to 34 s each on one H100.", "PBEsol single point, with a search for lower electronic states, in our DFT code (202 atoms): 24 s on one H200.", "RPBE single point, with a search for lower electronic states, in our DFT code (202 atoms): 27 s on one H200.", "r²SCAN relaxations of forms, paths and saddles in our DFT code, 7 runs (127 to 128 atoms): 286 to 1,535 s each on 16 vCPUs (AMD EPYC 9755, Intel Xeon 6975P-C, Intel Xeon Platinum 8259CL).", "r²SCAN single point, with a search for lower electronic states, in our DFT code (128 atoms): 310 s on 16 vCPUs (AMD EPYC).", "PBEsol single point, with a search for lower electronic states, in our DFT code (128 atoms): 217 s on 16 vCPUs (AMD EPYC).", "RPBE single point, with a search for lower electronic states, in our DFT code (128 atoms): 160 s on 16 vCPUs (AMD EPYC)."]}